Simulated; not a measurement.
{"formula": "Ag5Bi2F12", "space_group": "C2/m", "property": "relaxed structure and formation energy", "method": {"name": "r²SCAN", "program": "dft", "known_error": "On oxides and halides in our tests, it missed measured formation enthalpies by 0.07 eV per atom and volumes by 1% on average. Its competing phases and elements may have used any of our builds. Put on one zero, their energies agreed within 0.13 meV per atom in nine of ten, but about one magnetic run in fifty ended in another state."}, "notes": ["The values with spin–orbit coupling rest on a further run, with no atom moved and the spins started along c. All the others leave it out. In our tests on four compounds of Pb, formation energies lay 0.12 eV per atom below measured enthalpies on average without the coupling, and 0.03 below with it.", "The hull is built from a list of measured and predicted phases of these elements, in the same method. Most of those were relaxed by a learned potential and then loosely by DFT, which in a few left the potential's cell as it was.", "In our tests the cohesive energies of 22 transition metals missed by 0.4 eV per atom on average, and a compound carries its elements' errors in proportion.", "Without spin–orbit coupling, which lowers free atoms of Tl, Pb, Bi and Po, the cohesive energy is too high.", "A label such as Ag1 counts that element's sites, in the structure's order.", "The formation energy is relative to fcc Ag, rhombohedral Bi and F₂ molecules.", "Our list of phases has no other structure of this formula, so none was compared.", "r²SCAN can choose the wrong magnetic order, or give one to a crystal that really has none."], "caution": "Some of these results are doubtful; see the notes after them.", "structure": {"cell": {"a": 7.981, "b": 7.58, "c": 9.079, "beta": 95.97}, "sites": [["Ag", "2a", 0, 0, 0], ["Ag", "4i", 0.3126, 0, 0.1668], ["Ag", "4i", 0.3135, 0, 0.8475], ["Bi", "4h", 0, 0.2416, 0.5], ["F", "4i", -0.0847, 0, 0.3635], ["F", "4i", 0.4566, 0, 0.6419], ["F", "8j", 0.1052, 0.2209, -0.1067], ["F", "8j", 0.2692, 0.3125, 0.6388]], "relaxed_in": "r²SCAN", "before_relaxation": {"source": "a calculated one from the Alexandria database", "space_group": "C2/m", "cell": {"a": 11.464, "b": 7.101, "c": 8.71, "beta": 100.45}, "sites": [["Ag", "2a", 0, 0, 0], ["Ag", "4i", 0.2858, 0, 0.147], ["Ag", "4i", 0.2893, 0, 0.8226], ["Bi", "4h", 0, 0.247, 0.5], ["F", "4i", 0.0605, 0, 0.3639], ["F", "4i", 0.4439, 0, 0.641], ["F", "8j", 0.1301, 0.2324, 0.044], ["F", "8j", 0.173, 0.2379, 0.6689]]}}, "values": {"formation_energy_eV_per_atom": -1.729, "energy_above_hull_meV_per_atom": 78, "cohesive_energy_eV_per_atom": 3.28, "band_gap_eV": 0.45, "gap_is_direct": false, "least_direct_gap_eV": 0.6, "density_g_per_cm3": 7.21, "volume_Å3_per_atom": 14.38, "magnetic_order": "ferromagnetic", "kind_of_order_is_decided_in_this_method": false, "net_moment_μB_per_formula_unit": 1.0, "formation_energy_with_spin_orbit_eV_per_atom": -1.663, "band_gap_with_spin_orbit_eV": 0.42, "dimensions_of_bonding": 3, "is_polar": false, "nearest_neighbours_Å": {"Ag–F": 2.15, "Bi–F": 2.27}, "neighbours": {"Ag1": "4 F at 2.15 Å and 4 Ag (2 at 2.78 and 2 at 2.98 Å) [AgF₄ square, angles 78 to 102°]", "Ag2": "5 F (2 at 2.30, 1 at 2.40 and 2 at 2.41 Å) and 3 Ag (1 at 2.78, 1 at 2.90 and 1 at 3.00 Å)", "Ag3": "4 F (1 at 2.29, 2 at 2.43 and 1 at 2.51 Å) and 3 Ag (1 at 2.90, 1 at 2.98 and 1 at 3.00 Å) [AgF₄, all to one side, with angles of 71, 76, 87 and 123°]", "Bi": "8 F at 2.27 to 2.43 Å", "F1 and F4": "2 Bi at 2.27 to 2.43 Å and 1 Ag at 2.41 to 2.51 Å", "F2": "2 Ag at 2.29 and 2.40 Å and 2 Bi at 2.39 Å", "F3": "3 Ag (1 at 2.15, 1 at 2.30 and 1 at 2.43 Å)"}, "shortest_distances_of_other_pairs_Å": {"Bi–Bi": 3.66, "Ag–Bi": 3.78}, "lowest_mixture_of_other_formulas": [{"formula": "AgBi4F13", "space_group": "I-4", "share_of_atoms": 0.474, "formation_energy_eV_per_atom": -2.462, "structure_is_by_analogy": true}, {"formula": "Ag3F4", "space_group": "I-42d", "share_of_atoms": 0.368, "formation_energy_eV_per_atom": -1.241, "structure_is_by_analogy": true}, {"formula": "AgF", "space_group": "P6_3/mmc", "share_of_atoms": 0.158, "formation_energy_eV_per_atom": -1.159, "structure_is_from": "our own calculations"}], "energy_above_that_mixture_meV_per_atom": 78}, "notes_on_the_results": {"notes": ["DFT reaches this structure both by itself and after a learned potential has taken the relaxation's first steps. No distortion of lower symmetry was looked for, except any that an order of spins or orbitals brings, so the crystal may be unstable against one.", "Another state ties with parallel spins, which are shown by convention.", "The crystal's relaxation moved far from the starting structure.", "Through its 4 F, Ag1 shares edges with 2 Ag, and corners with 4 Ag (Ag–F–Ag 164°). Through its 5 F, Ag2 shares edges with 2 Bi, and corners with 5 Ag (Ag–F–Ag 80 to 164°) and 2 Bi. Through its 4 F, Ag3 shares an edge with 1 Ag, and corners with 3 Ag (Ag–F–Ag 80 to 112°) and 4 Bi. Through its 8 F, Bi shares edges with 2 Ag and 4 Bi, and corners with 6 Ag.", "The AgF in the mixture lies 20 meV per atom below a measured form, which is in space group Fm-3m (COD 9008598).", "The magnetic order is undecided, since the lowest states are too close to rank with confidence.", "The gap depends on the order: in r²SCAN and on the same k-points, another state, with opposed spins and no net moment, has a gap that is 0.06 eV wider.", "The band gap runs from the top of the valence bands at the zone-boundary point k = (0.5, 0.5, 0) in the majority spin to the bottom of the conduction bands at Γ in the other. The least direct gap within one spin lies at a point near k = (0, 0.11, 0). Here k is in the reciprocal axes of the conventional cell.", "Spin–orbit coupling changes the gap by at most a third, and on average narrows the direct gaps by under a third of the least one, so the bands are taken not to be inverted by it.", "Without a U, the gap in r²SCAN of a compound with moments on an open d shell can be several times too narrow."]}, "run_times": {"relaxation_and_ground_state": ["The learned potential PET-MAD, first guess at the structure, which DFT may not use (19 atoms): 13 s on 4 vCPUs (Intel Xeon).", "r²SCAN single point, 3 runs (19 atoms): from 14 s (72 k-points, light settings) to 24 s (30 k-points, spin-polarised) on 4 vCPUs (AMD EPYC), summing to 58 s.", "r²SCAN single point, 21 runs (spin-polarised): from 9 s (19 atoms, 96 k-points, light settings) to 59 s (76 atoms, 20 k-points, light settings) on 16 vCPUs (AMD EPYC), summing to 7.3 min.", "r²SCAN relaxation, 3 runs (19 atoms, spin-polarised): from 8 s (30 k-points, 2 steps) to 22 s (72 k-points, 6 steps) on 16 vCPUs (AMD EPYC), summing to 48 s.", "r²SCAN single point with band energies, 3 runs (19 atoms, spin-polarised): from 12 s (48 k-points, bands at 17 k-points) to 46 s (144 k-points, bands at 143 k-points) on 16 vCPUs (AMD EPYC), summing to 83 s.", "r²SCAN+SOC single point with band energies, 2 runs (19 atoms, 48 k-points): 37 s (bands at 17 k-points) and 44 s (with a search for the band edges over many further k-points) on 16 vCPUs (AMD EPYC).", "Together these used 3.0 vCPU-hours."]}}